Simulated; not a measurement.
{"formula": "HgGa2Se4", "space_group": "I-4", "property": "relaxed structure and ground state", "method": {"name": "r²SCANh", "program": "dft", "in_general": "The crystal is relaxed with density functional theory in a plane-wave PAW code, using r²SCANh, a hybrid of r²SCAN with a tenth of exact exchange, with spin. DFT starts from a learned potential's guess (PET-MAD or PET-OMat) where that lies near the starting structure, and from the starting structure too where the guess goes far. A few collinear magnetic orders are tried wherever a moment survives, and the relaxation keeps the starting symmetry unless such an order lowers it. All this is at 0 K, for perfectly ordered crystals, without zero-point energy, spin–orbit coupling, a Hubbard U or long-range dispersion forces. Here r²SCAN relaxes each crystal first and searches its magnetic orders. r²SCANh then relaxes it again on a coarser k-mesh, and its energy is corrected to the usual mesh by the change that r²SCAN shows between the two. That leaves an error of about 2 meV per atom in an insulator, and up to 20 in a metal. Where both functionals give a crystal no moments and a gap of over 0.15 eV, and r²SCAN shows that the coarser mesh displaces its structure, that is corrected in the same way."}, "structure": {"cell": {"a": 5.797, "c": 10.832}, "sites": [["Hg", "2a", 0, 0, 0], ["Ga", "2b", 0, 0, 0.5], ["Ga", "2c", 0, 0.5, 0.25], ["Se", "8g", 0.2264, 0.2359, 0.6383]], "relaxed_in": "r²SCANh", "starting_structure": "a calculated one from the Materials Project", "before_relaxation": {"space_group": "I-4", "cell": {"a": 5.803, "c": 10.873}, "sites": [["Hg", "2a", 0, 0, 0], ["Ga", "2b", 0, 0, 0.5], ["Ga", "2c", 0, 0.5, 0.25], ["Se", "8g", 0.225, 0.237, 0.6388]]}}, "values": {"volume_Å3_per_atom": 26.0, "density_g_per_cm3": 5.98, "formation_energy_eV_per_atom": -0.644, "band_gap_eV": 1.94, "least_direct_gap_eV": 1.94, "magnetic_order": "none"}, "notes_on_the_results": {"notes": ["Relaxed HgGa₂Se₄: space group I-4, 7 atoms in the primitive cell, 26.00 Å³ per atom, 5.98 g/cm³", "Neighbours: Hg has 4 Se at 2.67 Å [HgSe₄ tetrahedron]. Ga1 has 4 Se at 2.42 Å [GaSe₄ tetrahedron, angles 103 to 113°]. Ga2 has 4 Se at 2.42 Å [GaSe₄ tetrahedron, angles 104 to 120°]. Se has 2 Ga at 2.42 Å (110° apart) and 1 Hg at 2.67 Å. The shortest Hg–Ga distance is 3.97 Å and Ga–Ga 3.97 Å.", "Formation energy: −0.644 eV per atom, from bcc Hg (space group Im-3m; r²SCANh puts this form 12 meV per atom lower than α-Hg), α-Ga (space group Cmce) and trigonal Se (space group P3_121).", "Magnetism: no moments.", "r²SCAN had relaxed the crystal to 26.15 Å³ per atom.", "Band gap (r²SCANh): 1.94 eV, direct, at Γ. On this structure r²SCAN's gap is 1.42 eV, and direct."]}, "run_times": {"this_calculation": ["r²SCAN single point, 4 runs (7 atoms): from 7 s (32 k-points) to 19 s (256 k-points) on 4 vCPUs (Intel Xeon), summing to 50 s.", "r²SCAN relaxation (7 atoms, 4×4×4 k-mesh, 4 steps): 11 s on 4 vCPUs (Intel Xeon).", "r²SCANh relaxation (7 atoms, 32 k-points, 4 steps): 16 s on 16 vCPUs (AMD EPYC).", "r²SCAN single point with band energies, 2 runs (7 atoms, 4×4×4 k-mesh): 9 s (bands at 3 k-points) and 16 s (bands at 62 k-points) on 4 vCPUs (Intel Xeon).", "r²SCANh single point (7 atoms, 75 k-points): 29 s on 16 vCPUs (Intel Xeon).", "Together these used 18 vCPU-minutes."]}}